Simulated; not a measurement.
{"formula": "Cs2CuF6", "space_group": "I4/mmm", "property": "magnetocrystalline anisotropy and orbital moments", "method": {"name": "r²SCAN with spin–orbit coupling, by second variation with a local stand-in for r²SCAN's exchange–correlation kernel in the spins' response", "program": "dft", "known_error": "Our tests hardly cover such a crystal, and so don't give its error."}, "notes": ["These values belong to the calculated collinear order, which may well not be the real one, and another order would have others.", "Orbital moments are means over a site's atoms, within atomic spheres, in second variation, and positive where parallel to the atom's spin.", "The finest k-mesh has 1,000 points, with 105 empty bands and a smearing of 0.05 eV.", "An element's sites are numbered as they come in the structure.", "The remaining notes are on the crystal's structure and ground state.", "r²SCAN can choose the wrong magnetic order, or give one to a crystal that really has none."], "caution": "Some of these results are doubtful; see the notes after them.", "values": {"anisotropy_constant_MJ_per_m3": -0.19, "anisotropy_energy_meV_per_magnetic_atom": -0.21, "easy_plane_at_right_angles_to": "c", "direction_is_clear_of_the_known_error": null, "spin_magnetisation_T": 0.07, "orbital_moments_μB": {"spins along c": {"Cu": 0.051, "F2": -0.003}, "spins along a": {"Cu": 0.016, "F2": 0.0}}}, "structure": {"cell": {"a": 6.425, "c": 8.615}, "sites": [["Cs", "4d", 0, 0.5, 0.25], ["Cu", "2a", 0, 0, 0], ["F", "4e", 0, 0, 0.2038], ["F", "8h", 0.2047, 0.2047, 0]], "relaxed_in": "r²SCAN", "starting_structure": "a measured one from the Crystallography Open Database"}, "ground_state": {"method": "r²SCAN", "program": "dft", "energy_above_hull_meV_per_atom": 0, "magnetic_order": "ferromagnetic", "kind_of_order_is_decided_in_this_method": false}, "notes_on_the_results": {"notes": ["These values may be far off, even in sign, since it is an insulator whose Cu has 4 of one spin's d orbitals, and 3 of the other's, over 80% full.", "Spin–orbit coupling is added to the collinear state by second variation. In r²SCAN the spin moments within atomic spheres are Cu 0.52, F1 −0.03, F2 0.13 μB. Without spin–orbit coupling, and on a rough k-mesh, the gap is about 0.3 eV.", "The spins come out lying in the plane at right angles to c. Along c they cost 0.215 meV per magnetic atom more, so K = −0.194 MJ/m³. In our tests on insulators semilocal functionals have missed by as much as this K, so which direction is easiest is in some doubt.", "In meV per magnetic atom, the energy along a less that along c is made of −0.209 from spin–orbit coupling in second variation and −0.006 from the dipolar fields of every atom's moment, an anion's too (without a sample's shape). Half the change in each element's spin–orbit energy is Cs −0.001, Cu −0.216, F +0.006. That splits what two elements cause together equally between them, and would add up to the first part if second order were exact.", "The anisotropy field 2|K|/M would be 7.4 T, but no field, magnetic hardness or energy product is given as a value where μ₀M is under 0.2 T.", "The anisotropy is for 0 K, and includes the dipolar energy. We haven't tested the orbital moments against measurements. The anisotropy belongs to the distorted crystal, and can be quite different in space group Fm-3m, with which the relaxation began.", "The remaining notes are on the crystal's structure and ground state.", "The crystal's relaxation began in space group Fm-3m with 9 atoms in the primitive cell, and didn't keep that symmetry.", "Learned potentials relaxed some other structures of this formula and put them higher, and DFT didn't calculate them, so one may still be lower.", "The magnetic order is undecided, since the lowest states are too close to rank with confidence.", "Without a U, the gap in r²SCAN of a compound with moments on an open d shell can be several times too narrow."]}, "run_times": {"this_property": ["r²SCAN single point with force-theorem magnetic anisotropy (9 atoms, 5×5×5 k-mesh, spin-polarised): 34 s on 4 vCPUs (AMD EPYC).", "r²SCAN single point with force-theorem magnetic anisotropy (9 atoms, 5×5×5 k-mesh, 10×10×10 k-mesh for the non-self-consistent bands, spin-polarised): 33 s on 16 vCPUs (AMD EPYC).", "pymatgen, Ewald sums of magnetic dipoles: 1 s on 4 vCPUs (AMD EPYC).", "Together these used 11 vCPU-minutes."]}}